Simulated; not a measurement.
{"property": "adsorption energy", "adsorbate": "AlMe3", "adsorbate_name": "trimethylaluminium", "adsorbate_formula": "C3H9Al", "surface": "bare Nb(110)", "series": ["Adsorption of the methylaluminium chlorides on bare Nb(110), changing the number of Cl", "Adsorption of compounds of Al on bare Nb(110), changing the ligands", "Adsorption of the compounds MMe3 on bare Nb(110), changing the central atom M", "Adsorption of AlMe3 on the close-packed faces of bare metals, changing the metal"], "definition": "The energy of the slab with one adsorbate, less those of the relaxed clean slab and the free adsorbate, so that a negative one means binding. It has no zero-point, thermal or spin–orbit term.", "method": "Plane-wave PAW DFT, with a dipole correction and Gaussian smearing of 0.2 eV, extrapolated to none. r²SCAN+rVV10 relaxed the slabs at a cutoff of 570 eV with a Γ-centred 3×3 mesh. rev-vdW-DF2 and vdW-DF2 each relaxed the lowest structure and its references again, with no search of its own (so a looser form may be lower in it) and with the slab scaled to its own lattice, at 510 eV (570 for vdW-DF2). The free adsorbate is in a box, at Γ with 0.01 eV of smearing, relaxed from a conformer that the learned potential OrbMol chose. The DFT code's cutoffs are the middle of a smooth edge, and its single points have its search for lower electronic states. The slab's runs have no spin.", "slab": "The slab was cut from the bulk crystal, with 4 atomic layers. The lowest 2 are held at the bulk's places. Its cell has 64 Nb, and one adsorbate on one side, which is 0.81 per nm².", "search": "The learned potential PET-MAD with D3 and another learned potential proposed poses from 240 starts and 48 further moves. DFT took a few steps in 11 trials, and went on to relax 3. The search was for the whole molecule, and didn't look for its reactions, whose products may lie much lower. Starts were put in contact, so a barrier may lie between the gas and a structure here.", "known_errors": "Against 16 measured energies of NH₃ and small organic molecules on Cu, Ag, Au and Pt, r²SCAN+rVV10 failed our check. It missed them by 0.22 eV on average (31% of their mean), always binding too strongly, and changes between like cases by 0.22 eV (42%). The other methods' errors in the energies were 11% in rev-vdW-DF2, 34% in vdW-DF2 and 55% in RPBE (4 cases). None of those adsorbates had Al. Against the RPA on its own structures, on Cu, Ru, Mo and TiN, r²SCAN+rVV10 bound molecules more strongly by 0.42 eV on average (44%, in 38 cases), and atoms and radicals by 0.45 eV (12%, in 17). rev-vdW-DF2 did so by 21% and 13%. In 70 random cases, two searches that were at least as thorough as this one differed by over 0.05 eV in five (by up to 1.2 eV, or about 50%), and in a sixth only one of them found a minimum with the molecule whole. So a lower structure is missed in a few per cent or more. In 25 cases, 1.3 to 2 times the area moved the energy by 0.02 eV on average (1%), and 0.19 at most. On ten metallic faces two more held layers moved CO's and O's energies by 0.06 eV on average (2%), and by 0.13 at most.", "notes": ["The energies count from a single molecule, but its vapour can be largely dimers or larger clusters, from which it would bind less strongly."], "adsorption_energy_eV": {"r²SCAN+rVV10": -2.43, "rev-vdW-DF2": -1.9, "vdW-DF2": -0.81}, "agreement": "The 3 functionals agree on the sign. They span 1.62 eV, or 67% of r²SCAN+rVV10's value.", "the_same_from_half_of_Al2Me6_eV": {"r²SCAN+rVV10": -1.87, "rev-vdW-DF2": -1.46, "vdW-DF2": -0.59}, "lower_product_from_another_start": {"about": "So in r²SCAN+rVV10 the whole adsorbate is at best metastable. The barrier to this wasn't calculated and may be high, and other products may lie lower.", "binding": "It is split into C2H6Al (bonded to the surface's Nb) and CH3 (bonded to the surface's Nb). Within the adsorbate 1 Al–C bond opened.", "energy_from_the_same_zero_eV": {"r²SCAN+rVV10": -2.68, "rev-vdW-DF2": -2.15, "vdW-DF2": -1.18}}, "log10_of_the_desorption_rate_per_s": {"about": "Only an estimate, which takes the binding energy for the barrier. Its prefactor of 1e16 per second is assumed, and could be off by two or three powers of ten. Each 0.1 eV of error in the energy is about another, and r²SCAN+rVV10 mostly binds too strongly, so the true rate is probably higher, and may lie outside the range. A reaction may come first.", "150 °C": {"r²SCAN+rVV10": -13, "range_over_the_functionals": [-13, 6]}, "300 °C": {"r²SCAN+rVV10": -5, "range_over_the_functionals": [-5, 9]}}, "in_r²SCAN+rVV10": {"geometry": {"about": "A bond here is a distance within 0.4 Å of the sum of two covalent radii, or 0.3 Å with H.", "binding": "Its Al is bonded to 3 Nb of the surface; 2 of its C are each bonded to 3 Nb of the surface; 4 of its H are each bonded to 2 Nb of the surface.", "bonds_to_the_surface": {"adsorbate Al (which had bonds to 3 C) to surface Nb": {"ang": [2.75, 2.75, 3.13], "bond_index_ICOBI": [0.34, 0.34, 0.3]}, "adsorbate C (which had bonds to 1 Al and 3 H) to surface Nb": {"ang": [2.41, 2.41, 2.42, 2.42, 2.62, 2.62], "bond_index_ICOBI": [0.28, 0.28, 0.3, 0.3, 0.15, 0.15]}, "adsorbate H (which had bonds to 1 C) to surface Nb": {"ang": [2.12, 2.12, 2.17, 2.17, 2.22, 2.22, 2.22, 2.22], "bond_index_ICOBI": [0.09, 0.09, 0.07, 0.07, 0.08, 0.08, 0.06, 0.06]}}, "height_of_its_lowest_C_over_the_outermost_Nb_ang": 1.79, "its_most_changed_bonds_free_and_adsorbed_ang": {"Al–C": [[1.953, 2.22], [1.953, 2.22], [1.953, 1.96]], "C–H": [[1.092, 1.197], [1.095, 1.197], [1.092, 1.164], [1.095, 1.164]]}, "angles_free_and_adsorbed_deg": {"at its bonded Al": [[120.0, 120.0, 120.0], [90.5, 105.2, 105.5]]}, "largest_move_in_the_slab_but_for_H_ang": {"Nb": 0.18}, "shortest_distance_to_its_periodic_images_ang": 7.61}, "parts_of_the_energy_eV": {"straining_the_slab": 0.3, "straining_the_adsorbate": 3.45, "joining_the_two_in_those_shapes": -6.18}, "rVV10's_term_within_the_whole_eV": -0.55, "bader_charges_e": {"net_on_the_adsorbate's_atoms": -1.28, "at_its_closest_bonds_before_and_after": {"adsorbate C (which had bonds to 1 Al and 3 H)": [-0.75, -0.94], "adsorbate H (which had bonds to 1 C)": [-0.01, -0.1], "adsorbate Al (which had bonds to 3 C)": [2.35, 1.51], "surface Nb": [-0.11, 0.14]}}, "dipole_of_the_free_adsorbate_debye": 0.0, "work_function_clean_and_covered_eV": [4.67, 4.2], "d_band_centre_of_the_clean_site_from_the_fermi_level_eV": {"Nb": 0.98}, "structure": {"about": "In Å, from the slab's nearest atom, with z along the outward normal.", "cell_ang": [[11.411, 0.0, 0.0], [-3.804, 10.758, 0.0], [0.0, 0.0, 28.0]], "adsorbate": ["Al 1.93 -1.36 1.99", "C 2.18 -1.55 3.93", "H 2.10 -2.60 4.22", "H 1.44 -0.98 4.51", "H 3.17 -1.20 4.22", "C 1.59 0.80 1.64", "H 2.59 1.38 1.47", "H 1.51 0.90 2.73", "H 0.68 1.51 1.32", "C -0.23 -1.77 1.64", "H -1.20 -1.15 1.32", "H -0.44 -2.90 1.47", "H -0.35 -1.72 2.73"], "nearest_atoms_of_the_slab": ["Nb 0.00 0.00 0.00", "Nb 2.99 0.00 -0.15", "Nb 1.00 -2.82 -0.15", "Nb 1.84 2.72 -0.14", "Nb -1.95 -2.64 -0.14", "Nb -2.96 0.09 -0.19", "Nb -1.07 2.76 -0.19", "Nb 4.75 2.72 -0.20", "Nb -0.98 -5.38 -0.20", "Nb 3.82 -2.70 -0.11", "Nb 0.93 1.36 -2.36", "Nb -0.97 -1.33 -2.36", "Nb 5.70 0.01 -0.16", "Nb 1.89 -5.37 -0.16"]}}, "as_the_other_functionals_relaxed_it": {"rev-vdW-DF2": {"lattice_longer_by_percent": 0.0, "bond_from_its_Al_to_Nb_ang": 2.74}, "vdW-DF2": {"lattice_longer_by_percent": 2.6, "binding": "Its Al is bonded to 3 Nb of the surface; 2 of its C are each bonded to 1 Nb of the surface.", "bond_from_its_Al_to_Nb_ang": 2.94}}, "orbital_levels_from_the_vacuum_eV": {"about": "An empty level within 1.2 eV of the vacuum is left out.", "r²SCAN+rVV10": {"free_adsorbate": {"highest_filled": -6.51}}}, "runs_below": "They are those on the slab with its adsorbate, and any that ran out of memory. The references' had like inputs, and are left out with their warnings. The first steps were stopped after six on purpose, which the DFT code can call a failure.", "run_times": ["relaxations with a learned potential, and not DFT (77 atoms): 13 s on one shared H100.", "search for poses with the learned potential PET-MAD-S 1.6.0 and D3 (77 atoms): 809 s on 16 vCPUs (AMD EPYC).", "r²SCAN+rVV10 first steps from several poses in the DFT code, 4 runs (77 atoms): 563 to 2,303 s each on 8 vCPUs (AMD EPYC, Intel Xeon).", "r²SCAN+rVV10 relaxation, 3 runs (77 atoms): 756 to 2,423 s each on 8 vCPUs (AMD EPYC).", "r²SCAN+rVV10 single point, 2 runs (77 atoms): 334 to 486 s each on 16 vCPUs (AMD EPYC).", "rev-vdW-DF2 relaxation, 2 runs (77 atoms): 368 to 405 s each on 8 vCPUs (AMD EPYC).", "rev-vdW-DF2 single point, 2 runs (77 atoms): 60 to 91 s each on 16 vCPUs (AMD EPYC).", "run in the DFT code that needed more memory, 3 runs: 50 to 228 s each on 8 vCPUs (AMD EPYC).", "vdW-DF2 relaxation, 2 runs (77 atoms): 728 to 994 s each on 16 vCPUs (AMD EPYC).", "vdW-DF2 single point, 2 runs (77 atoms): 90 to 107 s each on 16 vCPUs (AMD EPYC)."]}